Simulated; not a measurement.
{"formula": "BaMg2Al2N4", "space_group": "Cm", "property": "phonon spectrum", "method": {"name": "harmonic phonons by finite displacements in r²SCAN", "program": "The DFT code for the forces and phonopy 4.13 for the interpolation, with our own scripts for the force constants and sums", "known_error": "In our tests of r²SCAN on insulators without moments, the highest optical frequency at Γ, without any longitudinal shift, was typically 1.3% from the measured one (91 crystals) and the entropy at 298 K 1.2% (62), with nine in ten within about 6 and 4%, but one soft polar mode was 30% too low."}, "notes": ["The force constants are from frozen waves at 6 distinct wavevectors, on a superlattice that is at least 6 Å across.", "The LO–TO splitting is from Born charges and ε∞ found by perturbation theory with r²SCAN.", "The optical frequencies at Γ are without the shift of the longitudinal modes.", "On a superlattice under 10 Å across the displacements may be off by 5% or more, since it has few of the long waves on which they rest.", "The sums over the modes are given whether or not the crystal survives to each temperature, and leave out anharmonicity and thermal expansion.", "An instability between the calculated wavevectors could be missed, as could a weak one to a uniform strain.", "The Debye temperature is that of a Debye spectrum with the same mean frequency, and can lie far from the usual one, which rests on the sound waves.", "The dispersion's lines are in the reciprocal axes of the conventional cell, and run from Γ up to the wave that doubles the primitive cell. A point with * is interpolated, which is least sure for the lowest branches, and can make a real mode imaginary. At ζ = 0 the longitudinal modes have their shift for that direction. On a superlattice under 10 Å across, a low mode with * can be off by half or more, as one was in our test of HfVGe.", "Wavevectors q are in the reciprocal axes of the conventional cell.", "The remaining notes are on the crystal's structure and ground state.", "The gap in r²SCAN is typically 20 to 30% too narrow, by our tests."], "caution": "The crystal's structure or ground state is in some doubt; see the notes after the results.", "structure": {"cell": {"a": 11.581, "b": 3.387, "c": 8.254, "beta": 134.47}, "sites": [["Ba", "2a", 0, 0, 0], ["Mg", "2a", 0.1838, 0, 0.8214], ["Mg", "2a", 0.3785, 0, 0.5513], ["Al", "2a", 0.6459, 0, 0.4567], ["Al", "2a", 0.8155, 0, 0.1887], ["N", "2a", 0.2256, 0, 0.6176], ["N", "2a", 0.4151, 0, 0.2161], ["N", "2a", 0.6161, 0, 0.8714], ["N", "2a", 0.7601, 0, 0.357]], "relaxed_in": "r²SCAN", "starting_structure": "a calculated one, made by putting other elements into a structure from the Materials Project or the Crystallography Open Database and relaxing it with the learned potential PET-OMat"}, "values": {"has_imaginary_modes": false, "highest_frequency_cm-1": 775, "optical_frequencies_at_gamma_cm-1": [108, 135, 145, 209, 244, 258, 309, 324, 326, 344, 375, 389, 473, 499, 513, 540, 541, 556, 583, 593, 599, 621, 661, 737], "highest_longitudinal_frequency_at_gamma_cm-1": 775, "frequencies_at_zone_boundary_cm-1": {"q = (0, 0, 1/2)": [73, 80, 120, 161, 164, 198, 204, 216, 252, 274, 321, 329, 341, 358, 390, 477, 502, 527, 542, 544, 559, 581, 598, 626, 666, 704, 763], "q = (1, 0, 1/2)": [74, 81, 122, 169, 172, 192, 197, 233, 261, 278, 299, 315, 337, 343, 406, 458, 516, 541, 542, 556, 564, 583, 598, 612, 642, 721, 770], "q = (1, 0, 0)": [77, 110, 111, 141, 193, 193, 196, 236, 271, 284, 298, 327, 357, 364, 383, 444, 450, 517, 542, 555, 559, 582, 598, 634, 673, 723, 751], "q = (1/2, 1/2, 1/2)": [91, 100, 137, 195, 208, 262, 276, 281, 319, 328, 346, 392, 400, 410, 435, 474, 485, 497, 515, 553, 577, 580, 601, 634, 645, 673, 706], "q = (1/2, 1/2, 0)": [92, 98, 138, 198, 216, 246, 265, 301, 305, 340, 360, 381, 396, 401, 452, 456, 489, 498, 513, 559, 570, 591, 603, 626, 642, 681, 702]}, "dispersion_cm-1": {"(ζ, 0, 0)": {"ζ = 0": [0, 0, 0, 108, 135, 162, 209, 258, 263, 314, 324, 326, 352, 384, 390, 477, 499, 540, 541, 555, 556, 583, 599, 599, 655, 736, 753], "ζ = 1/2*": [70, 77, 109, 139, 144, 197, 221, 223, 255, 295, 308, 323, 346, 373, 396, 462, 483, 528, 541, 558, 561, 583, 598, 610, 663, 739, 745], "ζ = 1": [77, 110, 111, 141, 193, 193, 196, 236, 271, 284, 298, 327, 357, 364, 383, 444, 450, 517, 542, 555, 559, 582, 598, 634, 673, 723, 751]}, "(0, ζ, 0)": {"ζ = 0": [0, 0, 0, 130, 135, 145, 209, 244, 258, 309, 324, 327, 344, 375, 389, 473, 499, 513, 540, 547, 577, 591, 593, 621, 661, 737, 764], "ζ = 1/2*": [94, 101, 137, 197, 222, 267, 284, 303, 309, 319, 341, 370, 392, 400, 442, 473, 487, 503, 509, 558, 572, 590, 600, 627, 651, 676, 702], "ζ = 1": [77, 110, 111, 141, 193, 193, 196, 236, 271, 284, 298, 327, 357, 364, 383, 444, 450, 517, 542, 555, 559, 582, 598, 634, 673, 723, 751]}, "(0, 0, ζ)": {"ζ = 0": [0, 0, 0, 108, 140, 157, 211, 258, 282, 309, 324, 326, 344, 378, 392, 477, 502, 525, 541, 552, 556, 583, 599, 617, 661, 710, 766], "ζ = 1/4*": [58, 62, 93, 124, 146, 166, 217, 235, 273, 293, 323, 335, 341, 358, 400, 476, 500, 526, 542, 547, 557, 582, 599, 623, 663, 707, 764], "ζ = 1/2": [73, 80, 120, 161, 164, 198, 204, 216, 252, 274, 321, 329, 341, 358, 390, 477, 502, 527, 542, 544, 559, 581, 598, 626, 666, 704, 763]}}, "density_of_states": {"bin_width_cm-1": 40, "percent_of_modes": [0, 1, 8, 3, 4, 7, 6, 7, 7, 7, 4, 7, 6, 6, 9, 6, 4, 4, 3, 0]}, "mean_frequency_cm-1": 402, "mean_frequency_by_element_cm-1": {"Ba": 111, "Mg": 342, "Al": 400, "N": 505}, "debye_temperature_of_the_mean_frequency_K": 771, "widest_gap_cm-1": 0, "zero_point_energy_meV_per_atom": 74.7, "vibrational_free_energy_meV_per_atom": {"50 K": 75, "100 K": 74, "200 K": 67, "298 K": 53, "600 K": -22, "1000 K": -176}, "vibrational_entropy_J_per_K_mol_atoms": {"50 K": 0.8, "100 K": 3.4, "200 K": 9.9, "298 K": 16.2, "600 K": 30.7, "1000 K": 42.8}, "isochoric_heat_capacity_J_per_K_mol_atoms": {"50 K": 2.0, "100 K": 5.9, "200 K": 13.5, "298 K": 18.0, "600 K": 22.8, "1000 K": 24.1}, "isochoric_specific_heat_at_298_K_J_per_g_K": 0.548, "mean_on_site_force_constant_N_per_m": {"Ba": 121, "Mg": 195, "Al": 288, "N": 232}, "rms_displacement_along_one_axis_at_298_K_Å": {"Ba": 0.075, "Mg": 0.072, "Al": 0.06, "N": 0.068}, "rms_displacement_along_one_axis_at_0_K_Å": {"Ba": 0.035, "Mg": 0.049, "Al": 0.043, "N": 0.053}, "rms_displacement_by_axis_at_298_K_Å": {"Ba": {"a": 0.075, "b": 0.072, "c": 0.078}, "Mg": {"a": 0.073, "b": 0.064, "c": 0.074}, "Al": {"a": 0.06, "b": 0.06, "c": 0.06}, "N": {"a": 0.07, "b": 0.064, "c": 0.071}}}, "ground_state": {"method": "r²SCAN", "program": "dft", "energy_above_hull_meV_per_atom": 6, "magnetic_order": "none"}, "notes_on_the_results": {"notes": ["The zone's boundary is listed only where a wave doubles the cell. The softest mode there has 97% of its kinetic energy on Ba, and moves the atoms mostly along b. Ba moves furthest.", "The spectrum has no gap wider than 6 cm⁻¹.", "The remaining notes are on the crystal's structure and ground state.", "The crystal lies 6 meV per atom above another structure of this formula, one from our own calculations in space group P4/m."]}, "run_times": {"this_property": ["r²SCAN single point, 145 runs: from 12 s (9 atoms, 128 k-points) to 33 s (18 atoms, 64 k-points) on 4 vCPUs (AMD EPYC), summing to 52 min.", "r²SCAN DFPT permittivity and Born charges with their ground state (9 atoms, 144 k-points, further k-points of its own for the field's response): 12 s on 16 vCPUs (AMD EPYC).", "phonopy, phonon spectrum and thermal properties from given force constants (9 atoms): 5 s on 4 vCPUs (AMD EPYC).", "phonopy, phonon density of states from given force constants (9 atoms): 3 s on 4 vCPUs (AMD EPYC).", "phonopy, phonon dispersion from given force constants (9 atoms): 2 s on 4 vCPUs (AMD EPYC).", "Together these used 3.5 vCPU-hours."]}}